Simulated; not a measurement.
{"formula": "Pt2Ge", "space_group": "P-62m", "property": "relaxed structure and ground state", "method": {"name": "rev-vdW-DF2", "program": "VASP 6.6.1", "in_general": "The crystal is relaxed with density functional theory in VASP, a plane-wave PAW code, using rev-vdW-DF2, a nonlocal van der Waals functional, with spin. DFT starts from a learned potential's guess (PET-MAD or PET-OMat) where that lies near the starting structure, and from the starting structure too where the guess goes far. A few collinear magnetic orders are tried wherever a moment survives, and the relaxation keeps the starting symmetry unless such an order lowers it. All this is at 0 K, for perfectly ordered crystals, without zero-point energy, spin–orbit coupling or a Hubbard U. VASP gives the energies, forces and stresses, and our own optimiser moves the atoms and the cell, with the stress corrected for the finite cutoff."}, "values": {"volume_Å3_per_atom": 15.6, "density_g_per_cm3": 16.42, "formation_energy_eV_per_atom": -0.333, "band_gap_eV": 0.0, "magnetic_order": "none"}, "structure": {"cell": {"a": 6.802, "c": 3.504}, "sites": [["Pt", "3f", 0.3771, 0, 0], ["Pt", "3g", 0.7149, 0, 0.5], ["Ge", "1a", 0, 0, 0], ["Ge", "2d", "1/3", "2/3", 0.5]], "relaxed_in": "rev-vdW-DF2", "starting_structure": "a calculated one from the Materials Project", "before_relaxation": {"space_group": "P-62m", "cell": {"a": 6.744, "c": 3.541}, "sites": [["Pt", "3f", 0.3782, 0, 0], ["Pt", "3g", 0.7169, 0, 0.5], ["Ge", "1a", 0, 0, 0], ["Ge", "2d", "1/3", "2/3", 0.5]]}}, "notes_on_the_results": {"notes": ["Relaxed Pt₂Ge: space group P-62m, 9 atoms in the primitive cell, 15.60 Å³ per atom, 16.42 g/cm³", "Neighbours: Pt1 has 5 Ge (1 at 2.57 and 4 at 2.76 Å) and 6 Pt (2 at 2.89 and 4 at 2.90 Å). Pt2 has 4 Ge (2 at 2.45 and 2 at 2.61 Å) and 6 Pt (2 at 2.89 and 4 at 2.90 Å). Ge1 has 9 Pt (3 at 2.57 and 6 at 2.61 Å) [tricapped trigonal prism]. Ge2 has 9 Pt (3 at 2.45 and 6 at 2.76 Å). The shortest Ge–Ge distance is 3.50 Å.", "Formation energy: −0.333 eV per atom, from fcc Pt (space group Fm-3m) and Ge (space group Fd-3m).", "Magnetism: no moments. No lower state came from starting with parallel spins.", "Band gap (rev-vdW-DF2): none, so it is a metal. Its electrons could fill whole bands, but these overlap the next by at least 1.32 eV. The density of states at the Fermi level, averaged over about 0.1 eV, is 0.20 per eV per atom."]}, "run_times": {"this_calculation": ["VASP, rev-vdW-DF2 single point, 4 runs (9 atoms): from 48 s (225 k-points, light settings) to 86 s (225 k-points, spin-polarised, light settings) on 16 vCPUs, summing to 4.3 min.", "The learned potential PET-OMat, finite-difference Hessian to precondition DFT's relaxation (9 atoms): 7 s on 4 vCPUs (AMD EPYC).", "VASP, rev-vdW-DF2 relaxation (9 atoms, 200 k-points, 4 steps): 3.2 min on 16 vCPUs (AMD EPYC).", "VASP, rev-vdW-DF2 single point with band energies (9 atoms, 396 k-points, bands at 98 k-points): 2.8 min on 16 vCPUs (AMD EPYC).", "Together these used 2.8 vCPU-hours."]}}